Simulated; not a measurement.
{"formula": "Cs2As2H5", "space_group": "Cc", "property": "relaxed structure and formation energy", "method": {"name": "r²SCAN", "program": "dft", "known_error": "On compounds other than oxides and halides in our tests, it missed measured formation enthalpies by 0.06 eV per atom and volumes by 1.6% on average. Its competing phases and elements may have used any of our builds. Put on one zero, their energies agreed within 0.13 meV per atom in nine of ten, but about one magnetic run in fifty ended in another state."}, "notes": ["The hull is built from a list of measured and predicted phases of these elements, in the same method. Most of those were relaxed by a learned potential and then loosely by DFT, which in a few left the potential's cell as it was.", "The formation energy leaves out zero-point energy, which matters with so much hydrogen.", "A label such as Cs1 counts that element's sites, in the structure's order.", "The formation energy is relative to bcc Cs, black As (not its usual form) and H₂ molecules.", "Our list of phases has no other structure of this formula, so none was compared."], "caution": "Some of these results are doubtful; see the notes after them.", "structure": {"cell": {"a": 16.826, "b": 5.88, "c": 10.492, "beta": 127.97}, "sites": [["Cs", "4a", 0, 0.2387, 0], ["Cs", "4a", 0.2468, 0.2399, 0.8904], ["As", "4a", 0.1183, 0.2272, 0.4489], ["As", "4a", 0.3454, 0.2825, 0.6551], ["H", "4a", 0.0024, 0.2568, 0.5919], ["H", "4a", 0.1023, 0.4629, 0.3771], ["H", "4a", 0.3497, 0.0549, 0.7289], ["H", "4a", 0.482, 0.3036, 0.8037], ["H", "4a", 0.4898, 0.2442, 0.1494]], "relaxed_in": "r²SCAN", "before_relaxation": {"source": "a calculated one from the Alexandria database", "space_group": "Cc", "cell": {"a": 17.02, "b": 5.919, "c": 10.667, "beta": 128.02}, "sites": [["Cs", "4a", 0, 0.2321, 0], ["Cs", "4a", 0.25, 0.2425, 0.886], ["As", "4a", 0.1235, 0.2255, 0.449], ["As", "4a", 0.3494, 0.2788, 0.6553], ["H", "4a", 0.0123, 0.2646, 0.5937], ["H", "4a", 0.1097, 0.4775, 0.402], ["H", "4a", 0.3546, 0.0421, 0.7217], ["H", "4a", 0.4865, 0.2983, 0.8025], ["H", "4a", 0.4967, 0.2253, 0.1469]]}}, "values": {"formation_energy_eV_per_atom": -0.197, "energy_above_hull_meV_per_atom": 96, "cohesive_energy_eV_per_atom": 2.28, "band_gap_eV": 0.0, "states_at_fermi_level_per_eV_per_atom": 0.0, "unenhanced_sommerfeld_coefficient_mJ_per_K2_per_mol_of_atoms": 0.0, "density_g_per_cm3": 3.41, "volume_Å3_per_atom": 22.73, "magnetic_order": "none", "dimensions_of_bonding": 3, "is_polar": true, "nearest_neighbours_Å": {"H–H": 0.75, "As–H": 1.52, "Cs–H": 2.93}, "neighbours": {"Cs1": "11 H at 3.02 to 3.82 Å and 5 As at 3.62 to 3.93 Å [1 more As at 4.30 Å]", "Cs2": "7 H at 2.93 to 3.43 Å and 5 As at 3.56 to 3.77 Å [1 more As at 4.06 Å]", "As1 and As2": "2 H (1 at 1.52 to 1.53 and 1 at 1.82 Å) (86 to 89° apart) and 5 Cs at 3.56 to 3.93 Å", "H1": "1 H at 0.75 Å and 3 Cs (1 at 3.06, 1 at 3.11 and 1 at 3.30 Å)", "H2 and H3": "1 As at 1.52 to 1.53 Å and 3 Cs at 2.93 to 3.46 Å", "H4": "2 As at 1.82 Å (170° apart) and 2 Cs at 3.18 and 3.39 Å", "H5": "1 H at 0.75 Å and 5 Cs at 3.23 to 3.58 Å"}, "lowest_mixture_of_other_formulas": [{"formula": "CsAsH2", "space_group": "Amm2", "share_of_atoms": 0.889, "formation_energy_eV_per_atom": -0.33, "structure_is_from": "our own calculations"}, {"formula": "H2", "share_of_atoms": 0.111}], "energy_above_that_mixture_meV_per_atom": 96}, "notes_on_the_results": {"notes": ["DFT reaches this structure both by itself and after a learned potential has taken the relaxation's first steps. No distortion of lower symmetry was looked for, except any that an order of spins or orbitals brings, so the crystal may be unstable against one.", "The states at the Fermi level are averaged over about 0.1 eV. The mesh of k-points doesn't resolve so few, so they and the Sommerfeld coefficient are only rough.", "No moments survive from a start with parallel spins. The first, coarse run had moments, which died in the relaxation.", "Any gap is under 0.05 eV, as the valence and conduction bands touch or nearly do.", "Its bands, in r²SCAN, touch or overlap only slightly, and that functional can close a real gap."]}, "run_times": {"relaxation_and_ground_state": ["The learned potential PET-MAD, first guess at the structure, which DFT may not use (18 atoms): 21 s on 4 vCPUs (AMD EPYC).", "r²SCAN single point, 2 runs (18 atoms, 24 k-points, spin-polarised): 32 to 35 s each on 4 vCPUs (Intel Xeon).", "r²SCAN single point, 3 runs (18 atoms): from 10 s (96 k-points, light settings) to 29 s (240 k-points) on 16 vCPUs (Intel Xeon), summing to 57 s.", "r²SCAN relaxation, 4 runs (18 atoms, spin-polarised): from 27 s (45 k-points, 7 steps) to 95 s (108 k-points, 10 steps) on 16 vCPUs (Intel Xeon), summing to 4.0 min.", "r²SCAN single point with band energies, 2 runs (18 atoms, 120 k-points): 14 s (bands at 17 k-points) and 40 s (bands at 168 k-points) on 16 vCPUs (Intel Xeon).", "Together these used 1.7 vCPU-hours."]}}